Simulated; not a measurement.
{"formula": "ScCo2NiC", "space_group": "P4/mmm", "property": "plasma frequency and Fermi velocity", "method": {"name": "r²SCAN", "program": "The DFT code and BoltzTraP2 26.3.1", "known_error": "In our tests on 28 metals, its plasma frequencies missed the measured ones by 13% in the median and were mostly too high, most of all in the magnets Fe and FeSn, at 1.7 and 2.6 times the measured."}, "notes": ["BoltzTraP2 interpolated the bands from 2093 irreducible k-points. The sums over the Fermi surface are at 300 K, without spin–orbit coupling. The plasma frequency is Drude's, unscreened. All electrons are taken to have one mean free path λ, which isn't calculated. Correlations that make electrons heavier are left out.", "These are the figures of the magnetic order that is given, and can change much with that order.", "The remaining notes are on the crystal's structure and ground state.", "r²SCAN puts the magnetic metals Cr, Fe and Co too low in energy beside many of their compounds, so one that has been made can seem unstable, most of all where that element is among its competing phases.", "r²SCAN can give a metal moments that are too large, or that the real one lacks, and can choose the wrong order."], "values": {"plasma_frequency_eV": 3.16, "rms_fermi_velocity_1e5_m_per_s": 3.65, "resistivity_times_mean_free_path_1e-16_ohm_m2": 20.0, "lowest_plasma_frequency_eV": 3.0, "highest_plasma_frequency_eV": 3.23, "resistivity_times_mean_free_path_along_best_axis_1e-16_ohm_m2": 17.9, "resistivity_times_mean_free_path_along_worst_axis_1e-16_ohm_m2": 25.8, "spin_polarisation_of_current_percent": 36}, "structure": {"cell": {"a": 3.868, "c": 3.817}, "sites": [["Sc", "1a", 0, 0, 0], ["Co", "2e", 0, 0.5, 0.5], ["Ni", "1c", 0.5, 0.5, 0], ["C", "1d", 0.5, 0.5, 0.5]], "relaxed_in": "r²SCAN", "starting_structure": "a calculated one from the Alexandria database"}, "ground_state": {"method": "r²SCAN", "program": "dft", "energy_above_hull_meV_per_atom": 103, "magnetic_order": "ferromagnetic"}, "notes_on_the_results": {"notes": ["The plasma frequency is 3.23 eV in the ab plane and 3.00 along c, with a root mean square of 3.16.", "The resistivity times λ is 17.9 × 10⁻¹⁶ Ω m² in the ab plane and 25.8 along c, with a harmonic mean of 20.0.", "The mean plasma frequency is 2.61 eV for the majority spin and 1.78 eV for the minority spin, which add in squares. In these sums the two spins have 0.11 and 0.21 states per eV and atom, with root-mean-square velocities of 5.14 and 2.55 × 10⁵ m/s. With one relaxation time, the current's spin polarisation is 36%, in favour of the majority spin."]}, "run_times": {"this_property": ["r²SCAN single point with band energies (5 atoms, 2,000 k-points, bands at 135 k-points, spin-polarised): 32 s on 4 vCPUs (AMD EPYC).", "r²SCAN single point with band energies, 8 runs (5 atoms, 2,000 k-points, spin-polarised): from 12 s (bands at 320 k-points) to 16 s (bands at 800 k-points) on 16 vCPUs (AMD EPYC), summing to 1.8 min.", "BoltzTraP2, band interpolation and Boltzmann transport, 4 runs (5 atoms): from 12 s (8 bands, 320 irreducible k-points) to 56 s (11 bands, 2,093 irreducible k-points) on 4 vCPUs (Intel Xeon), summing to 1.7 min.", "Together these used 38 vCPU-minutes."]}}